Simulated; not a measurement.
{"formula": "Cr3C2", "space_group": "Pnma", "property": "relaxed structure and ground state", "method": {"name": "revPBE+D3", "program": "dft", "in_general": "The crystal is relaxed with density functional theory in a plane-wave PAW code, using revPBE+D3, with spin. That is revPBE, a GGA functional, with the D3(BJ) correction for dispersion forces. DFT starts from a learned potential's guess (PET-MAD or PET-OMat) where that lies near the starting structure, and from the starting structure too where the guess goes far. A few collinear magnetic orders are tried wherever a moment survives, and the relaxation keeps the starting symmetry unless such an order lowers it. All this is at 0 K, for perfectly ordered crystals, without zero-point energy, spin–orbit coupling or a Hubbard U."}, "values": {"volume_Å3_per_atom": 8.47, "density_g_per_cm3": 7.06, "formation_energy_eV_per_atom": -0.171, "band_gap_eV": 0.0, "magnetic_order": "none"}, "structure": {"cell": {"a": 5.412, "b": 2.762, "c": 11.333}, "sites": [["Cr", "4c", 0.0132, 0.25, 0.0979], ["Cr", "4c", 0.1851, 0.25, 0.7266], ["Cr", "4c", 0.3676, 0.25, 0.932], ["C", "4c", 0.098, 0.25, 0.2977], ["C", "4c", 0.2396, 0.25, 0.549]], "relaxed_in": "revPBE+D3", "starting_structure": "a measured one from the Crystallography Open Database", "before_relaxation": {"space_group": "Pnma", "cell": {"a": 5.533, "b": 2.829, "c": 11.472}, "sites": [["Cr", "4c", 0.0163, 0.25, 0.0983], ["Cr", "4c", 0.1808, 0.25, 0.7265], ["Cr", "4c", 0.3691, 0.25, 0.9313], ["C", "4c", 0.0993, 0.25, 0.2939], ["C", "4c", 0.2404, 0.25, 0.5469]]}}, "measured": ["Measured at an unlisted temperature: a = 5.533 Å, b = 2.829 Å and c = 11.472 Å (Acta Chemica Scandinavica, 1969; COD 9009906). The relaxed volume is 5.7% smaller. In the measured cell, the relaxed fractional coordinates put every atom within 0.05 Å of its measured place."], "notes_on_the_results": {"notes": ["Relaxed Cr₃C₂: space group Pnma, 20 atoms in the primitive cell, 8.47 Å³ per atom, 7.06 g/cm³", "Neighbours: Cr1 has 5 C at 2.00 to 2.54 Å and 11 Cr at 2.50 to 2.76 Å. Cr2 has 5 C (2 at 1.98, 1 at 2.03 and 2 at 2.08 Å) and 10 Cr at 2.49 to 2.76 Å. Cr3 has 5 C (2 at 2.00, 1 at 2.02 and 2 at 2.06 Å) and 9 Cr at 2.49 to 2.76 Å. C1 has 8 Cr at 1.98 to 2.54 Å. C2 has 7 Cr at 2.00 to 2.23 Å.", "Formation energy: −0.171 eV per atom, from antiferromagnetic bcc Cr (space group Im-3m) and graphite (space group P6_3/mmc).", "Magnetism: no moments. No lower state came from starting with parallel or opposed spins.", "Band gap (revPBE+D3): none, so it is a metal. The density of states at the Fermi level, averaged over about 0.1 eV, is 0.74 per eV per atom."]}, "run_times": {"this_calculation": ["revPBE+D3 single point, 24 runs (20 atoms): from 14 s (200 k-points, light settings) to 12 min (180 k-points, spin-polarised, light settings) on 4 vCPUs, summing to 71 min.", "revPBE+D3 single point, 10 runs (spin-polarised, light settings): from 26 s (20 atoms, 200 k-points) to 3.8 min (20 atoms, 180 k-points) on 16 vCPUs, summing to 14 min.", "revPBE+D3 relaxation (20 atoms, 252 k-points, 7 steps): 21 s on 16 vCPUs (AMD EPYC).", "revPBE+D3 single point with band energies (20 atoms, 288 k-points, bands at 242 k-points): 15 s on 16 vCPUs (AMD EPYC).", "s-dftd3, D3 dispersion energies at several volumes (20 atoms): 2 s on 4 vCPUs (Intel Xeon).", "Together these used 8.7 vCPU-hours."]}}